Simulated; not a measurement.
{"formula": "NbMnPt6", "space_group": "P4/mmm", "property": "relaxed structure and formation energy", "method": {"name": "r²SCAN", "program": "our DFT code", "known_error": "On magnetic metals in our tests, it missed measured formation enthalpies by 0.08 eV per atom and volumes by 2% on average. Its competing phases and elements may have used one too. Put on one zero, their energies agreed within 0.13 meV per atom in nine of ten, but about one magnetic run in fifty ended in another state."}, "notes": ["A learned potential took the relaxation's first steps, and DFT finished it. No distortion of lower symmetry was looked for, except any that an order of spins or orbitals brings, so the crystal may be unstable against one.", "The values with spin–orbit coupling rest on a further run, with no atom moved and the spins started along c. All the others leave it out. In our tests on six compounds, our DFT code and VASP differed by 0.01 eV per atom on average in the coupling's effect on the formation energy.", "The hull is built from a list of measured and predicted phases of these elements, in the same method. Most of those were relaxed by a learned potential and then loosely by DFT, which in a few left the potential's cell as it was.", "In our tests the cohesive energies of 22 transition metals missed by 0.4 eV per atom on average, and a compound carries its elements' errors in proportion.", "The states at the Fermi level are averaged over about 0.1 eV.", "A label such as Pt1 counts that element's sites, in the structure's order.", "The formation energy is relative to bcc Nb, antiferromagnetic δ-Mn (lower in r²SCAN than its usual form) and fcc Pt.", "Our list of phases has no other structure of this formula, so none was compared.", "r²SCAN can give a metal moments that are too large, or that the real one lacks, and can choose the wrong order."], "caution": "Some of these results are doubtful; see the notes after them.", "values": {"formation_energy_eV_per_atom": -0.651, "energy_above_hull_meV_per_atom": 0, "cohesive_energy_eV_per_atom": 6.12, "band_gap_eV": 0.0, "states_at_fermi_level_per_eV_per_atom": 0.48, "unenhanced_sommerfeld_coefficient_mJ_per_K2_per_mol_of_atoms": 1.14, "density_g_per_cm3": 17.83, "volume_Å3_per_atom": 15.35, "magnetic_order": "ferromagnetic", "kind_of_order_is_decided_in_this_method": false, "net_moment_μB_per_formula_unit": 4.99, "formation_energy_with_spin_orbit_eV_per_atom": -0.628, "band_gap_with_spin_orbit_eV": 0.0, "states_at_fermi_level_with_spin_orbit_per_eV_per_atom": 0.48, "dimensions_of_bonding": 3, "is_polar": false, "nearest_neighbours_Å": {"Nb–Pt": 2.77, "Pt–Pt": 2.77, "Mn–Pt": 2.8}, "neighbours": {"Nb": "12 Pt (8 at 2.77 and 4 at 2.80 Å) [cuboctahedron]", "Mn": "12 Pt at 2.80 Å [cuboctahedron]", "Pt1": "8 Pt at 2.77 Å and 4 Nb at 2.80 Å [cuboctahedron]", "Pt2": "4 Mn at 2.80 Å and 8 Pt at 2.80 Å [cuboctahedron]", "Pt3": "2 Nb at 2.77 Å, 8 Pt (2 at 2.77 and 6 at 2.80 Å) and 2 Mn at 2.80 Å [cuboctahedron]"}, "shortest_distances_of_other_pairs_Å": {"Nb–Mn": 3.92, "Nb–Nb": 3.96, "Mn–Mn": 3.96}, "lowest_mixture_of_other_formulas": [{"formula": "NbMn2Pt9", "space_group": "P4/mmm", "share_of_atoms": 0.75, "formation_energy_eV_per_atom": -0.599, "structure_is_from": "Alexandria"}, {"formula": "NbPt3", "space_group": "Pmmn", "share_of_atoms": 0.25, "formation_energy_eV_per_atom": -0.724, "structure_is_from": "the Materials Project"}], "energy_above_that_mixture_meV_per_atom": -21}, "structure": {"cell": {"a": 3.956, "c": 7.845}, "sites": [["Nb", "1a", 0, 0, 0], ["Mn", "1b", 0, 0, 0.5], ["Pt", "1c", 0.5, 0.5, 0], ["Pt", "1d", 0.5, 0.5, 0.5], ["Pt", "4i", 0, 0.5, 0.2469]], "relaxed_in": "r²SCAN", "before_relaxation": {"source": "a calculated one from the Alexandria database", "space_group": "P4/mmm", "cell": {"a": 3.978, "c": 7.912}, "sites": [["Nb", "1a", 0, 0, 0], ["Mn", "1b", 0, 0, 0.5], ["Pt", "1c", 0.5, 0.5, 0], ["Pt", "1d", 0.5, 0.5, 0.5], ["Pt", "4i", 0, 0.5, 0.2481]]}}, "notes_on_the_results": {"notes": ["Another state ties with parallel spins, which are shown by convention.", "The relaxed crystal is itself among the listed phases, one from Alexandria.", "The magnetic order is undecided, since the lowest states are too close to rank with confidence."]}, "run_times": {"relaxation_and_ground_state": ["The learned potential PET-OMat, first guess at the structure, which DFT may not use (8 atoms): 11 s on 4 vCPUs (AMD EPYC).", "Our DFT code, r²SCAN single point, 9 runs (spin-polarised): from 11 s (8 atoms, 64 k-points) to 36 s (8 atoms, 800 k-points) on 4 vCPUs (AMD EPYC), summing to 3.6 min.", "Our DFT code, r²SCAN single point, 5 runs (spin-polarised): from 13 s (16 atoms, 200 k-points, light settings) to 39 s (16 atoms, 400 k-points) on 16 vCPUs (AMD EPYC), summing to 2.0 min.", "Our DFT code, r²SCAN relaxation (8 atoms, 294 k-points, spin-polarised, 4 steps): 15 s on 16 vCPUs (AMD EPYC).", "Our DFT code, r²SCAN single point with band energies (8 atoms, 800 k-points, bands at 186 k-points, spin-polarised): 25 s on 16 vCPUs (AMD EPYC).", "Our DFT code, r²SCAN single point with density of states (8 atoms, 144 k-points, 1,152-point k-mesh for the density of states, spin-polarised): 7 s on 16 vCPUs (AMD EPYC).", "Our DFT code, r²SCAN+SOC single point with density of states (8 atoms, 144 k-points, 1,152-point k-mesh for the density of states): 73 s on 16 vCPUs (AMD EPYC).", "Together these used 79 vCPU-minutes."]}}